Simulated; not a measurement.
{"formula": "Si3N4", "space_group": "Fd-3m", "property": "point defect", "of": {"defect": "Cr on Si's site", "site": ["Si", "8a", 0.125, 0.125, 0.125]}, "method": {"name": "HSE06 supercell at one k-point, with the atoms held where r²SCAN left them after a search in PBEsol, and corrected for its size", "program": "VASP 6.6.1, with our DFT code for the band gap and the permittivities, and pydefect 0.10.1 for the correction", "known_error": "Twelve levels of V to Ni in five semiconductors, none an oxide or halide, lay 0.2 eV too near the valence band on average and up to 0.75."}, "notes": ["Only the nearest neighbours are listed, so longer bonds may be left out.", "The remaining notes are on the crystal's structure and ground state.", "The gap in r²SCAN is typically 20 to 30% too narrow, by our tests."], "caution": "Some of these results are doubtful; see the notes after them.", "structure": {"origin_choice": 2, "cell": {"a": 7.73}, "sites": [["Si", "8a", 0.125, 0.125, 0.125], ["Si", "16d", 0.5, 0.5, 0.5], ["N", "32e", 0.2574, 0.2574, 0.2574]], "relaxed_in": "r²SCAN", "starting_structure": "a calculated one from the Open Quantum Materials Database"}, "values": {"host_band_gap_eV": 4.75, "stable_charges": [2, 1, 0, -1, -2], "transition_levels": [{"charges": "+2/+1", "above_valence_band_eV": 0.5, "below_conduction_band_eV": 4.25}, {"charges": "+1/0", "above_valence_band_eV": 0.65, "below_conduction_band_eV": 4.1}, {"charges": "0/-1", "above_valence_band_eV": 2.88, "below_conduction_band_eV": 1.88}, {"charges": "-1/-2", "above_valence_band_eV": 4.09, "below_conduction_band_eV": 0.66}]}, "ground_state": {"method": "r²SCAN", "program": "our DFT code", "energy_above_hull_meV_per_atom": 161, "magnetic_order": "none"}, "notes_on_the_results": {"notes": ["Charges from +2 to −4 were calculated, in a supercell of 84 atoms whose images lie 9.5 Å apart. There, at one mean-value k-point, away from Γ, VASP relaxed 35 defect structures with PBEsol, and then, with r²SCAN, the best at each charge that the defect held. A relaxation stops, often at its first step in the second functional, once it is predicted to gain under 4 meV more in the first or 8 meV in the second, and that gain is counted. One that runs out of steps may have up to 50 meV left. The size correction (after Kumagai and Oba) uses a static permittivity of 12.0. Of two sites it is on the one that is lowest at a charge of +2, by 0.89 eV in PBEsol. Its other charges were started only there, and on another site its levels may differ.", "VASP then ran HSE06 on six of the defect's structures and on the perfect cell, with the atoms held. Those are the states that were stable in r²SCAN or might become so, with any other spin that lay lowest in PBEsol but that neither of the two could hold, and the hybrid hasn't tested any other charge. The valence-band top is the perfect cell's highest level, moved by r²SCAN's step from its k-point to the true top, and the gap of 4.8 eV is HSE06's by our DFT code.", "As the Fermi level rises through the gap, the defect's charge goes from +2 to +1, then 0, then −1, then −2. (+2/+1) lies 0.50 eV above the valence-band top and 4.25 eV below the conduction-band bottom. (+1/0) lies 0.65 eV above the valence-band top and 4.10 eV below the conduction-band bottom. (0/−1) lies 2.88 eV above the valence-band top and 1.88 eV below the conduction-band bottom. (−1/−2) lies 4.09 eV above the valence-band top and 0.66 eV below the conduction-band bottom.", "Counting from the valence-band top, the study from r²SCAN's energies, in the same gap, has (+2/+1) at 1.10 eV; (+1/0) at 1.25 eV; (0/−1) at 3.35 eV; (−1/−2) at 4.44 eV.", "At a charge of +2, it has 4 N at 1.75 Å, where Si had 4 N at 1.77 Å. At a charge of +1, with one unpaired electron and 82% of the atoms' spin on one Cr, it has 4 N at 1.79 Å, where Si had 4 N at 1.77 Å. At a charge of 0, with two unpaired electrons and 91% of the atoms' spin on one Cr, it has 4 N at 1.85 Å, where Si had 4 N at 1.77 Å. At a charge of −1, with three unpaired electrons and 94% of the atoms' spin on one Cr, it has 4 N at 1.91 Å, where Si had 4 N at 1.77 Å. At a charge of −2, with four unpaired electrons and 93% of the atoms' spin on one Cr, it has 4 N at 1.96 Å, where Si had 4 N at 1.77 Å.", "In HSE06 some of the charge is in a band at a charge of −4, so that state is left out.", "At a charge of +2, HSE06 leaves a force of 0.9 eV/Å, net of any in the perfect cell, on an atom, so that state might gain up to some tenths of an eV by relaxing.", "At a charge of 0 at least one starting structure didn't settle, or rearranged the whole cell, and is left out. Where Cr has a partly filled d or f shell, its levels are less sure, since its structures and spins come from semilocal functionals, and a hybrid too can misplace such a shell.", "The charge +1 is stable by only 0.08 eV, which is within this method's error, so it may not be stable at all. HSE06 often makes so wide a gap too narrow, by a few tenths of an eV or, in the widest, by over 2 eV, so levels may lie further from one edge or both than is given, and one just inside the true gap may be missed.", "The remaining notes are on the crystal's structure and ground state.", "The crystal lies 161 meV per atom above another structure of this formula, a measured one (COD 2102550) in space group P6_3/m."]}, "run_times": {"this_property": ["Our DFT code, r²SCAN single point (14 atoms, 5×5×5 k-mesh): 6 s on 4 vCPUs (AMD EPYC).", "Our DFT code, HSE06 single point with band energies (14 atoms, 4×4×4 k-mesh, bands at 1 k-point): 15 s on 16 vCPUs (AMD EPYC).", "Our DFT code, r²SCAN single point with band energies (14 atoms, 6×6×6 k-mesh, bands at 4 k-points): 5 s on 4 vCPUs (AMD EPYC).", "Our DFT code, r²SCAN DFPT Γ-point phonons, permittivity and Born charges with their ground state (14 atoms, 5×5×5 k-mesh, further k-points of its own for the field's response): 12 s on 16 vCPUs (AMD EPYC).", "pydefect, finite-size charge corrections, 40 runs: 2 to 3 s each on 4 vCPUs, summing to 83 s.", "Its runs, timed or not, include those on the perfect crystal, and the semilocal search for the defect's structures."]}}